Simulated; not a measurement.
{"formula": "Ga2O3", "space_group": "C2/m", "property": "point defect", "of": {"defect": "Ni on Ga's site", "site": ["Ga", "4i", 0.3413, 0, 0.1855]}, "method": {"name": "r²SCAN supercell at one k-point, searched from several starting structures in PBEsol, corrected for its size, and set against HSE06's band edges, with the energies of the states that are stable or nearly so from a larger supercell of 160 atoms", "program": "VASP 6.6.1, with our DFT code for the band edges and the permittivity, and pydefect 0.10.1 for the correction", "known_error": "Twenty-nine levels of Ti to Cu, nearly all in tetrahedral semiconductors, were 0.2 eV from measured ones on average, but both in gaps of over 3.5 eV were 0.8 too high; formation energies were 0.5 eV off for Schottky and Frenkel pairs, nearly all in halides, and a like calculation of neutral oxygen vacancies was 0.8 eV off; those tests had no larger supercell. This method failed a later check on 3d metals on a host atom's site, though it would have passed without the cases in Ge. It missed 8 of 35 measured levels, and we allowed at most a fifth. With each missed one put at a band edge, it was off by 19% of the gap on average, and a guess of mid-gap by 23%. That leaves out 10 more, which it hadn't been run for. Of the 19 in hosts other than Ge it missed 1, and was off by 10%, against that guess's 24%."}, "notes": ["Only the nearest neighbours are listed, so longer bonds may be left out. An element's sites are numbered in the order in which the structure lists them. HSE06 often makes so wide a gap too narrow, by a few tenths of an eV or, in the widest, by over 2 eV, so levels may lie further from one edge or both than is given, and one just inside the true gap may be missed. The edges' error also passes into the formation energies of charged states, and of those with a shallow or localised carrier.", "The remaining notes are on the crystal's structure and ground state.", "The gap in r²SCAN is typically 20 to 30% too narrow, by our tests."], "caution": "Some of these results are doubtful; see the notes after them.", "structure": {"cell": {"a": 12.255, "b": 3.039, "c": 5.808, "beta": 103.81}, "sites": [["Ga", "4i", 0.0905, 0, 0.2948], ["Ga", "4i", 0.3413, 0, 0.1855], ["O", "4i", 0.1642, 0, 0.6092], ["O", "4i", 0.1733, 0, 0.0635], ["O", "4i", 0.4963, 0, 0.7562]], "relaxed_in": "r²SCAN", "starting_structure": "a measured one from the Crystallography Open Database"}, "values": {"host_band_gap_eV": 4.18, "stable_charges": [1, 0, -1], "transition_levels": [{"charges": "+1/0", "above_valence_band_eV": 1.62, "below_conduction_band_eV": 2.56}, {"charges": "0/-1", "above_valence_band_eV": 2.27, "below_conduction_band_eV": 1.91}], "formation_energy_with_fermi_level_at_valence_band_top_eV": {"+1": -0.57, "0": 1.05, "-1": 3.32}, "formation_energy_with_fermi_level_in_mid_gap_eV": 1.05, "growth_for_these_energies": {"favours_the_defect": "most", "chemical_potentials_from_elements_at_0_K_eV": {"Ni": -1.52, "Ga": -3.57}, "in_equilibrium_with": ["O₂ gas at 1000 K and 1 bar", "solid NiGa₂O₄ from OQMD"]}, "unpaired_electrons": {"+1": 0, "0": 1, "-1": 2}, "capture_of_a_carrier": {"charge_before": -1, "captures": "hole", "zero_phonon_line_eV": 2.27, "relaxation_energy_eV": 0.86, "mean_phonon_energy_meV": 64, "huang_rhys_factor": 13.3, "classical_barrier_to_nonradiative_capture_eV": 0.58, "emission_peak_if_radiative_eV": 1.41, "emission_width_at_300_K_eV": 0.6}}, "ground_state": {"method": "r²SCAN", "program": "our DFT code", "energy_above_hull_meV_per_atom": 0, "magnetic_order": "none"}, "notes_on_the_results": {"notes": ["Charges from +1 to −3 were calculated, in a supercell of 80 atoms whose images lie 9.5 Å apart. There, at one mean-value k-point, away from Γ, VASP relaxed 75 defect structures with PBEsol, and then, with r²SCAN, the best at each charge that the defect held. A relaxation stops, often at its first step in the second functional, once it is predicted to gain under 4 meV more in the first or 8 meV in the second, and that gain is counted. One that runs out of steps may have up to 50 meV left. The size correction (after Kumagai and Oba) uses a static permittivity of 10.0 to 12.4 by axis. Each of two sites of Ga had its own search through the charges. The numbers here are for the site Ga2, on which the defect costs least in r²SCAN, to within 0.05 eV, at a charge of 0.", "Aligned by the mean electrostatic potential, HSE06's valence-band top lies 0.85 eV below r²SCAN's, and its conduction-band bottom 0.33 eV above r²SCAN's, whose gap is 3.00 eV with the supercell's settings. Unless it is said below, a deep level stays put while those edges move, so its depth changes by that edge's shift.", "With r²SCAN, VASP also relaxed the states that are stable or nearly so in a larger supercell, of 160 atoms whose images lie 12.2 Å apart, and corrected them likewise. That changed their energies by −0.03 eV at +1, 0.00 eV at 0 and −0.02 eV at −1. The results include those changes, while the structures, the relaxation that follows a capture and any other state's energy are the first cell's. Counting from the valence-band top, the first cell alone gave (+1/0) at 1.60 eV; (0/−1) at 2.28 eV.", "At a charge of −1, with two unpaired electrons and 85% of the atoms' spin on one Ni, it has 6 O at 1.99 to 2.12 Å, where Ga had 6 O at 1.94 to 2.08 Å. At a charge of 0, with one unpaired electron and 74% of the atoms' spin on one Ni, it has 6 O at 1.87 to 2.07 Å, where Ga had 6 O at 1.94 to 2.08 Å. At a charge of +1, it has 6 O at 1.87 to 1.94 Å, where Ga had 6 O at 1.94 to 2.08 Å.", "At a charge of −1 the defect can capture a hole from the valence-band top, which frees 2.27 eV. The atoms then move, by 1.5 amu^½ Å in mass-weighted distance, and give 0.86 eV to phonons, so the emission peaks at 1.41 eV. Of that relaxation, 0.34 eV is the correction for the cell's size, mostly for the ions' polarisation beyond it. The motion and its forces are only those within the cell. By the forces that set off that motion, the phonons' mean energy is 64 meV, and so the Huang–Rhys factor is 13. That makes the band 0.55 eV wide at half its height in the cold, and 0.60 eV at 300 K. The two states' parabolas cross 0.58 eV up, which is the classical barrier to capture without light. Any error in HSE06's gap passes into these energies. Stiff modes rule the phonons' mean energy, so the Huang–Rhys factor is a lower bound. This isn't the light of a transition within Ni's own d or f shells, which wasn't calculated. The hole is taken from its band's edge, though by this method it first traps itself in this crystal, by 0.68 eV, which would lower the zero-phonon line by as much. In our tests in GaN, this method's emission peaks were 0.15 to 0.9 eV too low.", "At a charge of +1 at least one starting structure didn't settle, or rearranged the whole cell, and is left out. Where Ni has a partly filled d or f shell, its levels are less sure, since r²SCAN misplaces such a shell.", "The levels on the other site are only for information, and are from r²SCAN's energies in the first supercell, counted from HSE06's valence-band top. On Ga1 it costs 0.31 eV more in mid-gap, and has (+1/0) at 1.02 eV; (0/−1) at 2.74 eV.", "With the Fermi level at the valence-band top, the formation energy is 9.71 eV at a charge of −2 and 15.23 eV at −3. By these runs those charges are never stable, and in a larger cell the defect may not keep them.", "O₂ is taken as no richer than at 1000 K and 1 bar, and all else is at 0 K. With the Fermi level less than 0.57 eV above the valence-band top, or less than 0.86 eV below the conduction-band bottom, its energy is below zero, so it would form until it had pushed the Fermi level back."]}, "run_times": {"this_property": ["Our DFT code, r²SCAN single point (10 atoms, 96 k-points): 14 s on 4 vCPUs (Intel Xeon).", "Our DFT code, HSE06 single point with band energies (10 atoms, 72 k-points, bands at 5 k-points): 32 s on 16 vCPUs (Intel Xeon).", "Our DFT code, r²SCAN single point with band energies (10 atoms, 200 k-points, bands at 4 k-points): 5 s on 4 vCPUs (Intel Xeon).", "Our DFT code, r²SCAN DFPT Γ-point phonons, permittivity and Born charges with their ground state (10 atoms, 96 k-points, 96-point k-mesh for the density and further k-points of its own for the field's response): 20 s on 16 vCPUs (Intel Xeon).", "pydefect, finite-size charge corrections, 79 runs: 2 to 3 s each on 4 vCPUs, summing to 3.0 min.", "Its runs, timed or not, include those on the perfect crystal, and any on an element, but not those behind its hull of competing phases."]}}